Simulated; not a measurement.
{"formula": "Ba3Sr3As2P4", "space_group": "P-62m", "property": "surface energy and band edges", "of": {"face": "(1 0 -1 1)", "terminations": ["Sr, with Ba at 0.63 Å beneath it as cut", "Ba, with P at 0.10 Å beneath it as cut"]}, "method": {"name": "r²SCAN+rVV10 on a slab, with HSE06 for the band edges that are marked so", "program": "dft", "known_error": "We haven't tested such a face's values against measurement."}, "notes": ["The surface stress is rough: in our test on one face of a metal, it went from 0.8 to 1.9 N/m with the mesh and the thickness.", "The cut breaks 7.6 Ba–P (3.32 Å), 3.8 Sr–As (3.22 Å) and 2.5 Sr–P (3.07 Å) bonds per nm², for the two new faces together.", "The slab's two sides differ, so its energy and stress are their means, and any pair of numbers is in the order of the terminations.", "The slab is bare and stoichiometric. A learned potential (PET-OMat) chose its cut and starting positions, from which r²SCAN+rVV10 relaxed it, with its middle held. A reconstruction may have been missed."], "caution": "Some of these results are doubtful; see the notes after them.", "values": {"mean_surface_energy_J_per_m2": 0.82, "ionisation_energy_eV": null, "electron_affinity_eV": null, "mean_tensile_surface_stress_averaged_over_directions_N_per_m": 0.4, "outer_atoms_move_out_from_slab_middle_A": [{"Sr": -0.14}, {"Ba": -0.13}]}, "structure": {"cell": {"a": 8.29, "c": 6.335}, "sites": [["Ba", "3f", 0.368, 0, 0], ["Sr", "3g", 0.6878, 0, 0.5], ["As", "2e", 0, 0, 0.1983], ["P", "4h", "1/3", "2/3", 0.3199]], "relaxed_in": "r²SCAN+rVV10", "starting_structure": "a calculated one from the Open Quantum Materials Database", "slab": {"atoms": 60, "thickness_A": 23.8, "surface_cell": {"a": 8.29, "b": 10.43, "gamma": 66.6}}}, "ground_state": {"method": "r²SCAN+rVV10", "program": "dft", "energy_above_hull_meV_per_atom": 11, "magnetic_order": "none"}, "notes_on_the_results": {"notes": ["Once relaxed, the slab seems to have an electric field inside, which tilts its levels from one face to the other. So its levels are unreliable, and aren't given as values.", "The slab has no gap, because its faces have states of their own or charge passes between them. Moments or a larger reconstruction could open a gap and lower the energy.", "Another cut of this face gives 0.8 J/m², as the mean of its two sides.", "The remaining notes are on the crystal's structure and ground state.", "At its size, the gap in r²SCAN+rVV10 is typically 20 to 40% too narrow, by our tests, and can be under half the real one."]}, "run_times": {"this_property": ["The learned potential PET-OMat, first guess at the structure, which DFT may not use (12 atoms): 7 s on 4 vCPUs (Intel Xeon).", "The learned potential PET-OMat, screening and relaxations of candidate slabs, 3 runs (at most 128 atoms): from 59 s (1 face) to 4.5 min (12 faces) on 16 vCPUs (AMD EPYC), summing to 7.0 min.", "r²SCAN+rVV10 single point, 26 runs: from 15 s (24 atoms, 54 k-points) to 14 min (120 atoms, 24 k-points, cell with vacuum) on 16 vCPUs, summing to 75 min.", "r²SCAN+rVV10 single point, 4 runs: from 29 s (24 atoms, 6 k-points, cell with vacuum) to 45 s (12 atoms, 96 k-points) on 4 vCPUs (Intel Xeon), summing to 2.3 min.", "r²SCAN+rVV10 relaxation in a fixed cell, 12 runs (cell with vacuum): from 29 s (24 atoms, 12 k-points, 5 steps) to 7.9 min (72 atoms, 6 k-points, 14 steps) on 16 vCPUs (Intel Xeon), summing to 33 min.", "r²SCAN+rVV10 single point with band energies, 3 runs (cell with vacuum): from 52 s (36 atoms, 20 k-points, bands at 16 k-points) to 12 min (120 atoms, 6 k-points, bands at 14 k-points) on 16 vCPUs (Intel Xeon), summing to 14 min.", "r²SCAN+rVV10 single point with band energies (12 atoms, 80 k-points, bands at 1 k-point): 15 s on 4 vCPUs (Intel Xeon).", "HSE06 single point with band energies (12 atoms, 80 k-points, bands at 1 k-point): 51 s on 16 vCPUs (Intel Xeon).", "HSE06 single point, 5 runs (cell with vacuum): from 57 s (24 atoms, 6 k-points) to 12 min (72 atoms, 4 k-points) on 16 vCPUs (Intel Xeon), summing to 24 min.", "Together these used 41 vCPU-hours.", "These runs were for 5 cuts of its faces together."]}}